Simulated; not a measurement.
{"formula": "Li2HfO3", "space_group": "C2/c", "property": "point defect", "of": {"defect": "N on O's site", "site": ["O", "4c", 0.25, 0.25, 0]}, "method": {"name": "HSE06 supercell at one k-point, with the atoms held where r²SCAN left them after a search in PBEsol, and corrected for its size", "program": "VASP 6.6.1, with our DFT code for the band gap and the permittivities, and pydefect 0.10.1 for the correction"}, "notes": ["Each charge's spin was chosen at a k-point that splits degenerate levels, and in PBEsol unless another came close there, so a higher one may be the true one. Only the nearest neighbours are listed, so longer bonds may be left out.", "The remaining notes are on the crystal's structure and ground state.", "The gap in r²SCAN is typically 20 to 30% too narrow, by our tests."], "caution": "Some of these results are doubtful; see the notes after them.", "values": {"host_band_gap_eV": 6.02, "stable_charges": [3, 2, 0, -1], "further_charges_may_be_stable": true, "transition_levels": [{"charges": "+3/+2", "above_valence_band_eV": 1.29, "below_conduction_band_eV": 4.73}, {"charges": "+2/0", "above_valence_band_eV": 1.58, "below_conduction_band_eV": 4.43}, {"charges": "0/-1", "above_valence_band_eV": 2.07, "below_conduction_band_eV": 3.95}]}, "structure": {"cell": {"a": 5.363, "b": 8.967, "c": 5.359, "beta": 112.29}, "sites": [["Li", "4e", 0, 0.2407, 0.25], ["Li", "4e", 0, 0.9249, 0.25], ["Hf", "4e", 0, 0.5913, 0.25], ["O", "4c", 0.25, 0.25, 0], ["O", "8f", 0.2298, 0.4243, 0.5135]], "relaxed_in": "r²SCAN", "starting_structure": "a calculated one from the Materials Cloud three-dimensional crystals database, as copied in the data set Massive Atomic Diversity"}, "ground_state": {"method": "r²SCAN", "program": "our DFT code", "energy_above_hull_meV_per_atom": 0, "magnetic_order": "none"}, "notes_on_the_results": {"notes": ["Charges from +3 to −1 were calculated, in a supercell of 96 atoms whose images lie 10.7 Å apart. There, at one mean-value k-point, away from Γ, VASP relaxed 21 defect structures with PBEsol, and then, with r²SCAN, the best at each charge that the defect held. A relaxation stops, often at its first step in the second functional, once it is predicted to gain under 4 meV more in the first or 8 meV in the second, and that gain is counted. One that runs out of steps may have up to 50 meV left. The size correction (after Kumagai and Oba) uses a static permittivity of 19 to 47 by axis. Of two sites it is on the one that is lowest at a charge of −1, by 0.05 eV in PBEsol. Its other charges were started only there, and on another site its levels may differ.", "VASP then ran HSE06 on five of the defect's structures and on the perfect cell, with the atoms held. Those are the states that were stable in r²SCAN or might become so, and the hybrid hasn't tested any other charge. The valence-band top is the perfect cell's highest level, moved by r²SCAN's step from its k-point to the true top, and the gap of 6.0 eV is HSE06's by our DFT code. These values leave out spin–orbit coupling, which narrows the ground state's gap by 0.02 eV.", "As the Fermi level rises through the gap, the defect's charge goes from +3 to +2, then 0, then −1. (+3/+2) lies 1.29 eV above the valence-band top and 4.73 eV below the conduction-band bottom. (+2/0) lies 1.58 eV above the valence-band top and 4.43 eV below the conduction-band bottom. It takes more than one electron at once, but there the charge +1 lies 0.10 eV higher, so near that a negative U isn't shown. (0/−1) lies 2.07 eV above the valence-band top and 3.95 eV below the conduction-band bottom.", "Counting from the valence-band top, the study from r²SCAN's energies, in the same gap, has (+3/+1) at 1.31 eV; (+1/0) at 1.55 eV; (0/−1) at 2.12 eV.", "At a charge of −1, it has 2 Hf at 2.00 Å and 4 Li at 2.12 to 2.14 Å, where O had 2 Hf at 2.06 Å and 4 Li at 2.17 to 2.23 Å. At a charge of 0, with one unpaired electron and 75% of the atoms' spin on one N, it has 2 Hf at 2.13 Å and 4 Li at 2.20 Å, where O had 2 Hf at 2.06 Å and 4 Li at 2.17 to 2.23 Å. At a charge of +2, with one unpaired electron and 87% of the atoms' spin on one N and one O, it has 1 O at 1.38 Å, 1 Hf at 2.19 Å and 3 Li at 2.31 to 2.37 Å, where O had 2 Hf at 2.06 Å and 4 Li at 2.17 to 2.23 Å (of which 1 Li is now 2.55 Å away and 1 Hf is now 2.27 Å away), and lies 0.3 Å off the site, and one O atom has moved 1.3 Å towards the defect's site. At a charge of +3, with two unpaired electrons and 88% of the atoms' spin on one N and one O, it has 1 O at 1.27 Å and 2 Li at 2.27 to 2.41 Å, where O had 2 Hf at 2.06 Å and 4 Li at 2.17 to 2.23 Å (of which 2 Li are now 2.45 to 2.76 Å away and 2 Hf are now 2.36 Å away), and lies 0.4 Å off the site, and one O atom has moved 1.4 Å towards the defect's site.", "At a charge of +3, HSE06 leaves a force of 1.1 eV/Å, net of any in the perfect cell, on an atom, so that state might gain up to some tenths of an eV by relaxing.", "HSE06 often makes so wide a gap too narrow, by a few tenths of an eV or, in the widest, by over 2 eV, so levels may lie further from one edge or both than is given, and one just inside the true gap may be missed."], "on_the_method": {"known_error": "Only two deep acceptors' levels were checked, which were 0.06 and 0.13 eV deeper than measured."}}, "run_times": {"this_property": ["Our DFT code, r²SCAN single point (12 atoms, 84 k-points): 6 s on 4 vCPUs (Intel Xeon 6975P-C).", "Our DFT code, HSE06 single point with band energies (12 atoms, 60 k-points, bands at 3 k-points): 42 s on 16 vCPUs (Intel Xeon).", "Our DFT code, r²SCAN single point with band energies (12 atoms, 180 k-points, bands at 4 k-points): 26 s on 4 vCPUs (Intel Xeon 6975P-C).", "Our DFT code, r²SCAN DFPT Γ-point phonons, permittivity and Born charges with their ground state (12 atoms, 84 k-points, further k-points of its own for the field's response): 33 s on 4 vCPUs (AMD EPYC 9R45).", "pydefect, finite-size charge corrections, 26 runs: 2 to 5 s each on 4 vCPUs, summing to 67 s.", "Its runs, timed or not, include those on the perfect crystal, and the semilocal search for the defect's structures."]}}